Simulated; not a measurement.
{"formula": "BaSe2", "space_group": "C2/c", "property": "point defect", "of": {"defect": "Se vacancy"}, "method": {"name": "HSE06 supercell at one k-point, with the atoms held where r²SCAN+rVV10 left them after a search in PBEsol, and corrected for its size", "program": "VASP 6.6.1, with our DFT code for the band gap and the permittivities, and pydefect 0.10.1 for the correction", "known_error": "Seven anion vacancies' levels were 0.5 eV from measured ones on average."}, "notes": ["Charges from +2 to −2 were calculated, in a supercell of 48 atoms whose images lie 9.9 Å apart. There, at one mean-value k-point, away from Γ, VASP relaxed eight defect structures with PBEsol, and then, with r²SCAN+rVV10, the best at each charge that the defect held. A relaxation stops, often at its first step in the second functional, once it is predicted to gain under 4 meV more in the first or 8 meV in the second, and that gain is counted. One that runs out of steps may have up to 50 meV left. The size correction (after Kumagai and Oba) uses a static permittivity of 8.4 to 13.5 by axis."], "caution": "Some of these results are doubtful; see the notes after them.", "structure": {"cell": {"a": 9.775, "b": 4.915, "c": 9.314, "beta": 117.87}, "sites": [["Ba", "4e", 0, 0.1279, 0.25], ["Se", "8f", 0.1567, 0.3711, 0.0271]], "relaxed_in": "r²SCAN+rVV10", "starting_structure": "a measured one from the Crystallography Open Database"}, "values": {"host_band_gap_eV": 1.64, "stable_charges": null, "transition_levels": [{"charges": "0/-2", "above_valence_band_eV": 1.36, "below_conduction_band_eV": 0.28}]}, "ground_state": {"method": "r²SCAN+rVV10", "program": "our DFT code", "energy_above_hull_meV_per_atom": 11, "magnetic_order": "none"}, "notes_on_the_results": {"notes": ["VASP then ran HSE06 on three of the defect's structures and on the perfect cell, with the atoms held. Those are the states that were stable in r²SCAN or might become so, and the hybrid hasn't tested any other charge. The valence-band top is the perfect cell's highest level, moved by r²SCAN's step from its k-point to the true top, and the gap of 1.6 eV is HSE06's by our DFT code.", "The study in r²SCAN has these doubts. A separate search, for the crystal's doping limits, found this defect lower, with a formation energy at the valence-band top of 5.95 eV at a charge of −4. So which charges are stable isn't settled, nor is any level or energy that this undercuts. The hybrid ran only on its structures, so a level beside a charge of −4 isn't settled here either.", "As the Fermi level rises through the gap, the defect's charge seems to go from 0 to −2. (0/−2) lies 1.36 eV above the valence-band top and 0.28 eV below the conduction-band bottom. It takes more than one electron at once (negative U), and there the charge −1 lies 0.22 eV higher. No positive state was found to be stable in the gap.", "Counting from the valence-band top, the study from r²SCAN+rVV10's energies, in the same gap, has (0/−2) at 1.18 eV.", "At a charge of 0, its nearest Se (at first 2.42 Å away) moves about 0.65 Å inwards. At a charge of −2, its nearest Se (at first 2.42 Å away) moves about 0.35 Å inwards.", "That near the conduction-band bottom, and at so high a charge, (0/−2) may not lie in the gap at all, given the error of the correction for the cell's size.", "The remaining notes are on the crystal's structure and ground state.", "At its size, the gap in r²SCAN+rVV10 is typically 20 to 40% too narrow, by our tests, and can be under half the real one."]}, "run_times": {"this_property": ["Our DFT code, r²SCAN single point, 2 runs (6 atoms): 7 s (60 k-points) and 14 s (240 k-points) on 4 vCPUs (AMD EPYC).", "Our DFT code, r²SCAN single point with band energies, 5 runs (6 atoms): from 6 s (60 k-points, bands at 15 k-points) to 15 s (60 k-points, bands at 103 k-points) on 4 vCPUs (AMD EPYC), summing to 53 s.", "Our DFT code, HSE06 single point with band energies (6 atoms, 81 k-points, bands at 7 k-points): 2.0 min on 16 vCPUs (AMD EPYC).", "Our DFT code, r²SCAN DFPT Γ-point phonons, permittivity and Born charges with their ground state (6 atoms, 120 k-points, 800-point k-mesh for the density and further k-points of its own for the field's response): 2.3 min on 16 vCPUs (AMD EPYC).", "pydefect, finite-size charge corrections, 11 runs: 2 to 3 s each on 4 vCPUs, summing to 24 s.", "Its runs, timed or not, include those on the perfect crystal, and the semilocal search for the defect's structures."]}}